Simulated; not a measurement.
{"formula": "Sc3Mn2Ga9", "space_group": "Immm", "property": "electric field gradients and quadrupole couplings", "method": {"name": "r²SCAN", "program": "dft", "known_error": "In our tests on 74 crystals, none a known magnet or with a U, 83 quadrupole couplings lay typically 10% from the measured ones, but small ones can be far off, and in four salts with nearly degenerate d orbitals Fe's Mössbauer splittings were mostly 1.6 to 3 times too large."}, "notes": ["The gradients are for atoms at rest. Vzz is the tensor's principal value of largest size. A coupling is the size of eQVzz/h, for the isotope's tabulated quadrupole moment Q (Stone, IAEA, INDC(NDS)-0833, 2021). A site's number counts its element's sites in the structure's order.", "The gradients are those of the magnetic state, whose order, uneven filling of the orbitals or slight distortion can give a site a gradient or an asymmetry that the structure's symmetry forbids. Where it makes a site's atoms differ, the largest is given. An NQR line leaves out the hyperfine field of that order, which would split it.", "The remaining notes are on the crystal's structure and ground state.", "r²SCAN can give a metal moments that are too large, or that the real one lacks, and can choose the wrong order."], "caution": "Some of these results are doubtful; see the notes after them.", "values": {"sites": {"Sc1": {"Vzz_1e21_V_per_m2": -1.02, "asymmetry": 0.93, "isotope": "45Sc", "quadrupole_coupling_size_MHz": 5.45, "highest_NQR_line_MHz": 1.06}, "Sc2": {"Vzz_1e21_V_per_m2": -2.15, "asymmetry": 0.49, "isotope": "45Sc", "quadrupole_coupling_size_MHz": 11.5, "highest_NQR_line_MHz": 2.39}, "Mn": {"Vzz_1e21_V_per_m2": -2.18, "asymmetry": 0.53, "isotope": "55Mn", "quadrupole_coupling_size_MHz": 17.4, "highest_NQR_line_MHz": 4.98}, "Ga1": {"Vzz_1e21_V_per_m2": -7.19, "asymmetry": 0.7, "Vzz_axis": "along a", "isotope": "69Ga", "quadrupole_coupling_size_MHz": 29.7, "highest_NQR_line_MHz": 16.0}, "Ga2": {"Vzz_1e21_V_per_m2": 3.84, "asymmetry": 0.63, "Vzz_axis": "at 76° to its shortest bond (to Ga)", "isotope": "69Ga", "quadrupole_coupling_size_MHz": 15.9, "highest_NQR_line_MHz": 8.45}, "Ga3": {"Vzz_1e21_V_per_m2": 3.47, "asymmetry": 0.33, "Vzz_axis": "at 43° to its shortest bond (to Ga)", "isotope": "69Ga", "quadrupole_coupling_size_MHz": 14.3, "highest_NQR_line_MHz": 7.3}}}, "structure": {"cell": {"a": 4.086, "b": 9.27, "c": 12.279}, "sites": [["Sc", "2a", 0, 0, 0], ["Sc", "4i", 0, 0, 0.2965], ["Mn", "4h", 0, 0.1713, 0.5], ["Ga", "2d", 0.5, 0, 0.5], ["Ga", "8l", 0, 0.2876, 0.1382], ["Ga", "8l", 0, 0.3666, 0.3489]], "relaxed_in": "r²SCAN", "starting_structure": "a guess, made by putting other elements into a known structure and scaling its cell"}, "ground_state": {"method": "r²SCAN", "program": "dft", "energy_above_hull_meV_per_atom": 13, "magnetic_order": "antiferromagnetic"}, "notes_on_the_results": {"notes": ["By Löwdin's projections, Ga1's p orbital along the axis of Vzz holds 1.02 electrons, and the two across it 0.77 each on average; Ga2's p orbital along the axis of Vzz holds 0.72 electrons, and the two across it 0.83 each on average; Ga3's p orbital along the axis of Vzz holds 0.77 electrons, and the two across it 0.84 each on average. These counts move charge from anions to cations, so they compare only between sites with like neighbours, and to about 0.03 electron. In our tests such counts followed large changes of a gradient, but not always those of about 10%.", "At Sc1, Sc2 and Mn, a coarser mesh of k-points may change the gradient by up to a quarter, or by 0.04 × 10²¹ V/m² where it is small.", "Where the asymmetry is near 1, Vzz's sign and axis say little."]}, "run_times": {"this_property": ["r²SCAN single point with electric field gradients, 2 runs (28 atoms, spin-polarised): 51 s (120 k-points) and 75 s (216 k-points) on 16 vCPUs (AMD EPYC).", "r²SCAN single point (28 atoms, 192 k-points, spin-polarised): 92 s on 16 vCPUs (AMD EPYC).", "Together these used 58 vCPU-minutes."]}}